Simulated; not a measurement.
{"formula": "La6Ni3Zn", "space_group": "P2_1/m", "property": "orbital make-up of the electronic states", "method": {"name": "r²SCAN, with Löwdin's projections of the states", "program": "our DFT code", "known_error": "In our tests on 61 crystals, our DFT code and VASP agreed within 0.05 eV on a centre and 1 point on a share nine times in ten, but another choice of orbitals often changes a share by 10 to 60% of itself, and typically moves a centre by 0.1 eV, or by 0.3 for an early metal's d and 0.7 for a metal's p."}, "notes": ["Our DFT code projects the states on free atoms' orbitals, made orthogonal by Löwdin's method, and our own script averages over energy, so counts and shares are approximate.", "A shell's centre is the mean energy of the middle 80% of its filled states, over all its element's atoms, and its marks are the means around their 10% and 90% points. Its count includes its share of the bonds, so a formally empty shell has one too.", "In our tests against measurement (in arXiv:1505.05245 and arXiv:2007.11150), r²SCAN put the d states of Zn and Cd 1.6 to 3.2 eV too high.", "Energies are from the Fermi level, and states are counted down to −12 eV, or −17 for La 5d and Zn 3d. A shell may have gaps between its marks, so its centre is a mean and needn't be a level. Weight in a distant band can pull a mark far out, and the centre too.", "Densities of states are of both spins, and are converged to about 5%, except beside narrow peaks and in dips. Those at the Fermi level are averaged over about 0.1 eV, so beside a steep edge they take in its tail.", "The rest of the states lies in shells that aren't named, such as most elements' outer s, or in no orbital, as between the atoms. Most metals' empty p shells aren't projected on, so their neighbours' counts and shares take in part of that weight.", "The d shell of La is wide enough to take in part of the neighbours' states, so its weight in the filled states and at the Fermi level can be too high.", "The f shell of La is empty in the free atom, so its count is mixed in from other states, and its weight in the filled states and at the Fermi level depends much on the projection."], "caution": "The crystal's structure or ground state is in some doubt; see the notes after the results.", "structure": {"cell": {"a": 11.084, "b": 3.919, "c": 13.824, "beta": 109.84}, "sites": [["La", "2e", 0.0063, 0.25, 0.117], ["La", "2e", 0.2367, 0.25, 0.7949], ["La", "2e", 0.3285, 0.25, 0.3208], ["La", "2e", 0.3424, 0.25, 0.5912], ["La", "2e", 0.6469, 0.25, 0.9378], ["La", "2e", 0.9359, 0.25, 0.5905], ["Ni", "2e", 0.1691, 0.25, 0.9876], ["Ni", "2e", 0.5716, 0.25, 0.5243], ["Ni", "2e", 0.8533, 0.25, 0.3635], ["Zn", "2e", 0.5506, 0.25, 0.2142]], "relaxed_in": "r²SCAN", "starting_structure": "a calculated one from the Alexandria database"}, "values": {"filled_shells": {"La 5d": {"electrons_per_atom": 2.4, "centre_eV": -1.53, "lower_mark_eV": -3.3, "upper_mark_eV": -0.2}, "La 4f": {"electrons_per_atom": 0.2, "centre_eV": -1.41, "lower_mark_eV": -2.8, "upper_mark_eV": -0.2}, "Ni 3d": {"electrons_per_atom": 8.8, "centre_eV": -2.11, "lower_mark_eV": -2.7, "upper_mark_eV": -1.4}, "Zn 3d": {"electrons_per_atom": 9.9, "centre_eV": -7.32, "lower_mark_eV": -7.4, "upper_mark_eV": -7.3}}, "states_at_the_fermi_level_per_eV_per_atom": 0.95, "mean_states_per_eV_per_atom_in_ranges_from_the_fermi_level": {"−1.5 to 0 eV": 0.88, "−0.3 to 0 eV": 0.92, "0 to 0.3 eV": 1.04, "0 to 1.5 eV": 1.31}, "shares_at_the_fermi_level_percent": {"La 5d": 66, "Ni 3d": 10, "La 4f": 6, "the rest": 17}, "states_at_the_fermi_level_per_eV_per_atom_of_its_element": {"La 5d": 1.06, "La 4f": 0.1, "Ni 3d": 0.31, "Zn 3d": 0.012}}, "ground_state": {"method": "r²SCAN", "program": "our DFT code", "energy_above_hull_meV_per_atom": 66, "magnetic_order": "ferromagnetic", "kind_of_order_is_decided_in_this_method": false}, "notes_on_the_results": {"notes": ["Within 1.5 eV of the Fermi level the density of states, per eV and atom and averaged over about 0.1 eV, is highest (1.70) at +1.30 eV. Within 1.5 eV of the Fermi level it is lowest (0.71) at −0.95 eV.", "The remaining notes are on the crystal's structure and ground state.", "The magnetic order is undecided, since a rougher run with opposed spins, which are slight within the atomic spheres, ended near or below parallel spins and wasn't followed up. DFT often gives a metal weak moments that the real one lacks, so this one's may not be real."]}, "run_times": {"this_property": ["Our DFT code, r²SCAN single point with density of states (20 atoms, 108 k-points, 595-point k-mesh for the density of states, spin-polarised): 3.1 min on 16 vCPUs (AMD EPYC)."]}}